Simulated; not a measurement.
{"step": "Ta(N(CH3)2)2* → Ta(N(CH3)2)* + N(CH3)2*", "face": "TaSi₂(10-12)", "about": "Part of a network of reactions for the thermal atomic layer deposition of TaSi2 on itself. The slab was cut from the crystal at rev-vdW-DF2's lattice (a = 4.800, c = 6.586 Å), and is 7.6 Å thick, with its lowest 52% of atoms held and Si outermost. In rev-vdW-DF2 it had the lowest surface energy of 24 endings of 6 low-index faces that aren't polar, each in its smallest cell, at chemical potentials midway between those of the film's equilibria with its two neighbouring solids. In rev-vdW-DF2's tests of this slab with Cl, CO and an adatom, a finer k-mesh than the energies' moved an energy of adsorption by up to 0.009 eV (0.6%), a wider cell (where the site was the same) by 0.01 eV (0.7%), and more held layers by 0.06 eV (3.8%), where the percentages are of those energies' mean size.", "method": "Plane-wave PAW DFT in our DFT code. rev-vdW-DF2 made the structures and vibrations, from starts that learned potentials proposed, and r²SCAN+rVV10, optB88-vdW and RPBE are single points on those structures. optB88-vdW is close kin to rev-vdW-DF2, so their agreement shows little, and RPBE has no dispersion, so it binds large fragments too weakly. A star marks what is adsorbed. Each fragment is alone in its cell on a clean face, where a film that grows is crowded and rough. Energies are electronic, with no zero-point energy unless they say so. The slab is Ta27Si60, with its lowest 45 atoms held, in a cell of 1.53 nm² by 25 Å, with a dipole correction. Its k-mesh is 2×2 shifted for structures and 3×3 shifted for energies, which are extrapolated from a Gaussian smearing of 0.2 eV. Each energy had a search for lower electronic states. rev-vdW-DF2's also tested for a magnet, and the other methods have spin only where it found one. Wavenumbers are with the slab held still, so by the reduced mass the stretch of a bond to one of its atoms is too low, by up to about half where that atom is much the lighter. Reactants and products are each at their lowest found, and apart, from runs that aren't among those timed here. Atoms count as bonded within 1.22 times the sum of their covalent radii plus 0.1 Å, and hollows of different stacking aren't told apart.", "search": "The learned potential PET-MAD began 18 scans and 40 guesses with the bonds half made, and refined the lowest, which it also tried at 24 other places. Another learned potential climbed from 32 copies of the lowest tops. DFT tried 3 of the lowest paths, and a lower one may exist. Moves between sites and conformers are taken to be faster than the step. One calculator jumped between all these structures, which is the likely cause of any warning on its trajectory's energy.", "known_errors": ["Against 15 barriers of small molecules on Ru, Rh, Ir and NiAl, derived from measurements (three are those of functionals that match molecular beams, one of them RPBE), the mean absolute error was 0.41 eV (46% of the mean size) in rev-vdW-DF2, 0.50 (55%) in r²SCAN+rVV10, 0.35 (39%) in optB88-vdW and 0.16 (18%) in RPBE. On average rev-vdW-DF2 put the 7 from the gas 0.56 eV (77%) too low, the 5 splittings on the surface 0.29 eV (31%) too low and the 3 recombinations 0.28 eV (22%) too high. In rev-vdW-DF2, 29 differences between them of over 0.2 eV (0.87 on average) were 58% off, and 86% had the right sign. So rev-vdW-DF2 missed our pass mark (0.2 eV and 25%, with differences under 50% off and 85% right in sign). RPBE met it. Trends between faces are barely tested. No measured case had a halogen, a precursor or a large ligand, or was on Mo or a silicide.", "In all 26 whole reactions that were checked against tabulated enthalpies (of metal halides, carbonyls and RuO₄), all four methods put the way from the gaseous precursor to the film too far uphill, by a mean 1.6 to 1.9 eV a molecule (47% to 57% of the mean size). Their spread doesn't show this error, and how it's shared among the steps is unknown.", "A random 162 steps were searched again on PET-MAD alone, about three times as hard and from another seed. In rev-vdW-DF2 its top was over 0.1 eV lower (about 14% of a typical barrier) in 24, and that much higher in 11. Only 10 of the lower ones were converged saddles that lead to the products, and those were at most 0.5 eV lower.", "As a test of the program alone, VASP made r²SCAN+rVV10 single points on the same structures for 1099 steps of smaller fragments without spin. Its barriers differed from our DFT code's by a mean 0.004 eV (0.6% of their mean size), and by at most 0.03."], "outcome": "The top is a saddle that was converged on DFT's forces, with a negative curvature along its mode. DFT relaxations from its two sides gave the structures before and after it. Those could stop at 0.05 eV/Å, so either may be a shelf and no true minimum.", "top_above_the_reactants_eV": {"rev-vdW-DF2": 0.6, "r²SCAN+rVV10": 0.66, "optB88-vdW": 0.59, "RPBE": 0.54, "range": "0.12 eV, 20% of their mean size (0.07 eV without RPBE)"}, "reaction_energy_eV": {"rev-vdW-DF2": -0.07, "r²SCAN+rVV10": -0.13, "optB88-vdW": -0.02, "RPBE": -0.04, "range": "0.11 eV, of values near zero (0.11 eV without RPBE)", "signs": "too near zero to tell"}, "rates": {"about": "By transition-state theory, at kT/h over the highest in free energy of the top and the two sides, with no tunnelling, diffusion or count of equivalent paths. Where two fragments meet, a constant is per site, and is to be multiplied by both coverages. The adsorbate's atoms vibrate harmonically on a rigid slab, with imaginary modes and those under 50 cm⁻¹ raised to that, which understates the entropy of what is loosely bound.", "°C": [200, 300, 400], "forward": {"rev-vdW-DF2_zero_point_change_to_the_top_eV": -0.03, "rev-vdW-DF2_prefactor_over_the_top_at_300_°C_per_s": "1.6e+13", "log10_rate_constant_per_s": {"rev-vdW-DF2": [7.2, 8.3, 9.0], "r²SCAN+rVV10": [6.5, 7.7, 8.6], "optB88-vdW": [7.2, 8.3, 9.0], "RPBE": [7.8, 8.8, 9.4], "range": [1.3, 1.1, 0.8], "range_without_RPBE": [0.7, 0.6, 0.4]}}, "backward": {"rev-vdW-DF2_zero_point_change_to_the_top_eV": -0.05, "rev-vdW-DF2_prefactor_over_the_top_at_300_°C_per_s": "1.6e+13", "log10_rate_constant_per_s": {"rev-vdW-DF2": [6.6, 7.8, 8.7], "r²SCAN+rVV10": [5.3, 6.7, 7.7], "optB88-vdW": [7.1, 8.3, 9.0], "RPBE": [7.5, 8.5, 9.3], "range": [2.2, 1.8, 1.6], "range_without_RPBE": [1.8, 1.6, 1.3]}}}, "in_rev-vdW-DF2": {"apart": {"Ta(N(CH3)2)2*": "Ta to 5 Si and 2 Ta; N to 1 Si", "Ta(N(CH3)2)*": "Ta to 5 Si and 2 Ta", "N(CH3)2*": "N to 1 Si and 1 Ta"}, "along_the_path": {"before": {"eV_against_the_top_on_the_structures_mesh": -0.59, "parting_Ta1–N6_Å": 2.33, "bonded": "Ta to 5 Si and 2 Ta; N to 1 Si"}, "top": {"eV_against_the_top_on_the_structures_mesh": 0.0, "parting_Ta1–N6_Å": 3.88, "bonded": "Ta to 5 Si and 2 Ta; N to 1 Si"}, "after": {"eV_against_the_top_on_the_structures_mesh": -0.12, "parting_Ta1–N6_Å": 4.14, "bonded": "Ta to 5 Si and 2 Ta; N to 2 Si"}}, "at_the_top": {"bonds_to_the_slab_Å": {"Ta1–Si(s)": [2.55, 2.59, 2.65, 2.67, 2.79], "Ta1–Ta(s)": [3.17, 3.18], "N6–Si(s)": [1.81]}, "own_bonds_Å": {"C2–N6": 1.46, "N6–C7": 1.46, "Ta1–N15": 1.99, "C11–N15": 1.45, "N15–C16": 1.46}, "bader_charge_e": 0.06, "bader_charges_e": {"Ta1": 1.18, "C2": 0.32, "N6": -1.37, "C7": 0.32, "C11": 0.35, "N15": -1.14, "C16": 0.32}, "work_function_eV": {"clean": 4.94, "with_it": 4.05}, "d_band_centre_of_the_bonded_atoms_when_clean_eV": 0.62, "largest_move_of_a_slab_atom_Å": 0.3, "wavenumbers_cm-1": "35i 40 51 66 91 94 110 119 129 150 156 188 199 248 266 269 287 291 314 496 527 912 926 1030 1036 1053 1062 1106 1108 1131 1138 1219 1237 1380 1386 1398 1408 1412 1414 1425 1428 1429 1436 1448 1457 2877 2878 2882 2893 2922 2930 2940 2947 2960 2994 3004 3010", "structure_Å": "Ta1 0.00 0.00 0.91; C2 0.05 -4.21 2.28; H3 -0.22 -5.17 2.75; H4 0.37 -3.51 3.08; H5 0.90 -4.38 1.61; N6 -1.09 -3.67 1.54; C7 -2.26 -3.51 2.40; H8 -2.04 -2.90 3.29; H9 -2.61 -4.50 2.74; H10 -3.08 -3.02 1.84; C11 1.67 -0.44 3.54; H12 1.67 -1.36 4.16; H13 1.84 0.42 4.21; H14 2.50 -0.50 2.83; N15 0.40 -0.30 2.84; C16 -0.74 -0.26 3.75; H17 -0.67 0.61 4.43; H18 -1.69 -0.17 3.18; H19 -0.79 -1.18 4.36; Si(s) -0.20 0.11 -1.67; Ta(s) 0.58 2.64 -0.77; Ta(s) -2.57 -0.84 -0.75; Si(s) 1.60 -1.46 -0.65; Si(s) 2.32 0.87 -0.01; Si(s) -0.80 -2.57 0.14; Si(s) -1.82 1.57 0.07"}}, "run_times": ["a search for a fragment's poses with the learned potential PET-MAD (106 atoms): 951 s on 16 vCPUs (Intel Xeon).", "a search for a step's saddles with the learned potential PET-MAD (106 atoms): 1,045 s on 16 vCPUs (AMD EPYC).", "rev-vdW-DF2 search for a saddle and its ends in our DFT code, with the learned potential PET-MAD choosing the steps, 2 runs (106 atoms): 878 to 1,799 s each on 16 vCPUs (Intel Xeon).", "rev-vdW-DF2 relaxation of a slab in our DFT code (87 atoms): 36 s on 16 vCPUs (AMD EPYC).", "rev-vdW-DF2 single point on a slab in our DFT code, with a search for lower electronic states, 3 runs (87 to 106 atoms): 24 to 512 s each on 16 vCPUs (AMD EPYC, Intel Xeon).", "r²SCAN+rVV10 single point on a slab in our DFT code, with a search for lower electronic states, 2 runs (87 to 106 atoms): 135 to 329 s each on 16 vCPUs (AMD EPYC, Intel Xeon).", "optB88-vdW single point on a slab in our DFT code, with a search for lower electronic states, 2 runs (87 to 106 atoms): 43 to 179 s each on 16 vCPUs (AMD EPYC, Intel Xeon).", "RPBE single point on a slab in our DFT code, with a search for lower electronic states, 2 runs (87 to 106 atoms): 48 to 101 s each on 16 vCPUs (AMD EPYC).", "searches for saddles and their ends with a learned potential, and not DFT (106 atoms): 43 s on one shared H100.", "rev-vdW-DF2 force constants of an adsorbate by finite differences in our DFT code, 4 runs (106 atoms): 733 to 2,420 s each on 16 vCPUs (AMD EPYC, Intel Xeon)."]}